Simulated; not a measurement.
{"formula": "Zr2TiRu5B2", "space_group": "P4/mbm", "property": "relaxed structure and formation energy", "method": {"name": "r²SCAN", "program": "dft", "known_error": "On alloys and other crystals with few anions or none in our tests, it missed measured formation enthalpies by 0.05 eV per atom and volumes by 1.5% on average. Its competing phases and elements may have used any of our builds. Put on one zero, their energies agreed within 0.13 meV per atom in nine of ten, but about one magnetic run in fifty ended in another state."}, "notes": ["A learned potential took the relaxation's first steps, and DFT finished it. No distortion of lower symmetry was looked for, except any that an order of spins or orbitals brings, so the crystal may be unstable against one.", "The hull is built from a list of measured and predicted phases of these elements, in the same method. Most of those were relaxed by a learned potential and then loosely by DFT, which in a few left the potential's cell as it was.", "In our tests the cohesive energies of 22 transition metals missed by 0.4 eV per atom on average, and a compound carries its elements' errors in proportion.", "The states at the Fermi level are averaged over about 0.1 eV.", "A label such as Ru1 counts that element's sites, in the structure's order.", "Our list of phases has no other structure of this formula, so none was compared."], "values": {"formation_energy_eV_per_atom": -0.733, "energy_above_hull_meV_per_atom": 0, "cohesive_energy_eV_per_atom": 6.73, "band_gap_eV": 0.0, "states_at_fermi_level_per_eV_per_atom": 0.53, "unenhanced_sommerfeld_coefficient_mJ_per_K2_per_mol_of_atoms": 1.26, "density_g_per_cm3": 9.31, "volume_Å3_per_atom": 13.51, "magnetic_order": "none", "dimensions_of_bonding": 3, "is_polar": false, "nearest_neighbours_Å": {"Ru–B": 2.21, "Ti–Ru": 2.63, "Zr–B": 2.67}, "neighbours": {"Zr": "3 B (1 at 2.67 and 2 at 2.84 Å), 10 Ru (2 at 2.79, 4 at 2.85 and 4 at 2.96 Å), 2 Zr at 3.08 Å and 2 Ti at 3.46 Å", "Ti": "8 Ru at 2.63 Å, 2 Ti at 3.08 Å and 4 Zr at 3.46 Å", "Ru1": "4 B at 2.25 Å, 6 Ru (4 at 2.74 and 2 at 3.08 Å) and 4 Zr at 2.79 Å", "Ru2": "2 B at 2.21 Å (89° apart), 2 Ti at 2.63 Å, 6 Ru at 2.74 to 3.08 Å and 4 Zr (2 at 2.85 and 2 at 2.96 Å)", "B": "6 Ru (4 at 2.21 and 2 at 2.25 Å) and 3 Zr (1 at 2.67 and 2 at 2.84 Å)"}, "lowest_mixture_of_other_formulas": [{"formula": "Zr3Ru5B2", "space_group": "P4/mbm", "share_of_atoms": 0.667, "formation_energy_eV_per_atom": -0.678, "structure_is_from": "Alexandria"}, {"formula": "Ti11Ru18B8", "space_group": "P4/mbm", "share_of_atoms": 0.308, "formation_energy_eV_per_atom": -0.702, "structure_is_by_analogy": true}, {"formula": "TiRu", "space_group": "Pm-3m", "share_of_atoms": 0.017, "formation_energy_eV_per_atom": -0.839, "structure_is_from": "the Materials Project"}, {"formula": "Ru", "share_of_atoms": 0.008}], "energy_above_that_mixture_meV_per_atom": -51}, "structure": {"cell": {"a": 9.363, "c": 3.083}, "sites": [["Zr", "4g", 0.1752, 0.6752, 0], ["Ti", "2a", 0, 0, 0], ["Ru", "2c", 0, 0.5, 0.5], ["Ru", "8j", 0.0714, 0.2157, 0.5], ["B", "4g", 0.3765, 0.8765, 0]], "relaxed_in": "r²SCAN", "before_relaxation": {"source": "a calculated one from the Alexandria database", "space_group": "P4/mbm", "cell": {"a": 9.441, "c": 3.096}, "sites": [["Zr", "4g", 0.1756, 0.6756, 0], ["Ti", "2a", 0, 0, 0], ["Ru", "2c", 0, 0.5, 0.5], ["Ru", "8j", 0.0707, 0.2158, 0.5], ["B", "4g", 0.3767, 0.8767, 0]]}}, "notes_on_the_results": {"notes": ["The formation energy is relative to ω-Zr (lower in r²SCAN than its usual form), ω-Ti (lower in r²SCAN than its usual form), hcp Ru and α-rhombohedral B.", "The relaxed crystal is itself among the listed phases, one from Alexandria.", "No lower state came from starting with parallel or opposed spins."]}, "run_times": {"relaxation_and_ground_state": ["The learned potential PET-MAD, first guess at the structure, which DFT may not use (20 atoms): 14 s on 4 vCPUs (AMD EPYC).", "r²SCAN single point, 6 runs (20 atoms): from 13 s (112 k-points, light settings) to 26 s (112 k-points, spin-polarised, light settings) on 4 vCPUs (AMD EPYC), summing to 2.0 min.", "r²SCAN single point, 6 runs: from 10 s (20 atoms, 112 k-points, spin-polarised, light settings) to 28 s (40 atoms, 72 k-points, spin-polarised, light settings) on 16 vCPUs (AMD EPYC), summing to 90 s.", "r²SCAN relaxation (20 atoms, 144 k-points, 5 steps): 13 s on 16 vCPUs (AMD EPYC).", "r²SCAN single point with band energies (20 atoms, 162 k-points, bands at 114 k-points): 17 s on 16 vCPUs (AMD EPYC).", "Together these used 41 vCPU-minutes."]}}